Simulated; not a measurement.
{"step": "Al(CH3)2Cl* → Al(CH3)Cl* + CH3*", "covered_by": "F*, 24 in the cell, or 17.5 a nm²", "face": "γ-TiAl(110)", "about": "Part of a network of reactions for the thermal atomic layer deposition of TiAl on itself. The slab was cut from the crystal at rev-vdW-DF2's lattice (a = 2.808, c = 4.064 Å), and is 8.4 Å thick, with its lowest 57% of atoms held and Al outermost. Its indices are those of the usual four-atom cell, whose a is √2 times that one. In rev-vdW-DF2 it had the lowest surface energy, by only 1 to 3%, of 8 endings of 5 low-index faces that aren't polar, each in its smallest cell, at chemical potentials midway between those of the film's equilibria with its two neighbouring solids. In rev-vdW-DF2's tests of this slab with Cl, CO and an adatom, a finer k-mesh than the energies' moved an energy of adsorption by up to 0.02 eV (1.3%), a wider cell (where the site was the same) by 0.02 eV (1.4%), and more held layers by 0.09 eV (6.0%), where the percentages are of those energies' mean size. The film is taken to be this form of the crystal, though it may grow in another, or be amorphous. The clean slab has no moment in rev-vdW-DF2, but r²SCAN+rVV10 has a magnetic state that is 5 meV an atom lower, which isn't used.", "method": "Plane-wave PAW DFT in our DFT code. rev-vdW-DF2 made the structures and vibrations, from starts that learned potentials proposed, and r²SCAN+rVV10, optB88-vdW and RPBE are single points on those structures. optB88-vdW is close kin to rev-vdW-DF2, so their agreement shows little. RPBE has no dispersion, so it binds large fragments too weakly, to the slab and to each other. A star marks what is adsorbed. Energies are electronic, with no zero-point energy unless they say so. PET-MAD ran with D3 dispersion. The slab is Al48Ti36, with its lowest 48 atoms held, in a cell of 1.37 nm² by 27.5 Å, with a dipole correction. Its k-mesh is 2×2 shifted for structures and 3×3 for energies, which are extrapolated from a Gaussian smearing of 0.2 eV. Each energy had a search for lower electronic states. rev-vdW-DF2's also tested for a magnet, and the other methods have spin only where it found one. In a bond or a structure the slab's atoms are marked (s) and the layer's (l), and z is from the slab's highest atom under the layer alone. Atoms count as bonded within 1.22 times the sum of their covalent radii plus 0.1 Å, and hollows of different stacking aren't told apart. Wavenumbers are with the slab held still, so by the reduced mass the stretch of a bond to one of its atoms is too low, by up to about half where that atom is much the lighter. The layer is held still too, so the stretch of a heavy atom's bond to one of its light atoms can be several times too low. The layer's copies are spectators, and whatever the equation names is added to them. Every structure has that same count, which stay whole on the slab but are arranged anew, and its energy is taken against the layer alone, as its own search arranged it, which needn't be the lowest way. What is added can squeeze the spectators into the rest of a small cell, which can cost more than on a wide face at this coverage. Only a metal atom that is added, bare or in a complex, may bond to spectators, and not if one of its ligands is their like. Any other bond to one counts as another species, and so as another step. Whether such a layer would form, or last at a process's temperature, isn't tested here. Each reactant and product is at its lowest found, in a cell of its own with the whole layer. But Al(CH3)2Cl* was sought by landing the free molecule, so a lower form may lie behind a barrier. A path may pass through such a form, and the values still count from the given one.", "the_layer_alone_in_rev-vdW-DF2": {"copies_by_their_bonds": {"F to 2 Al": 16, "F to 1 Al and 2 Ti": 8}, "copies_under_a_slab_atom": 2, "it_rebuilds_the_face": "It moves atoms of the slab by up to about 1.3 Å."}, "search": "The learned potential PET-MAD began 18 scans and 40 guesses with the bonds half made, tried tops in 64 further arrangements of the spectators, and refined the lowest. DFT tried 1 of its lowest paths, and a lower one may exist. Moves between sites, of the spectators too, are taken to be faster than the step.", "known_errors": ["Against 15 barriers of small molecules on Ru, Rh, Ir and NiAl, derived from measurements (three are those of functionals that match molecular beams, one of them RPBE), the mean absolute error was 0.41 eV (46% of the mean size) in rev-vdW-DF2, 0.50 (55%) in r²SCAN+rVV10, 0.35 (39%) in optB88-vdW and 0.16 (18%) in RPBE. On average rev-vdW-DF2 put the 7 from the gas 0.56 eV (77%) too low, the 5 splittings on the surface 0.29 eV (31%) too low and the 3 recombinations 0.28 eV (22%) too high. In rev-vdW-DF2, 29 differences between them of over 0.2 eV (0.87 on average) were 58% off, and 86% had the right sign. So rev-vdW-DF2 missed our pass mark (0.2 eV and 25%, with differences under 50% off and 85% right in sign). RPBE met it. Trends between faces are barely tested. No measured case had a halogen, a precursor or a large ligand, or was on Mo or a silicide.", "In all 26 whole reactions that were checked against tabulated enthalpies (of metal halides, carbonyls and RuO₄), all four methods put the way from the gaseous precursor to the film too far uphill, by a mean 1.6 to 1.9 eV a molecule (47% to 57% of the mean size). Their spread doesn't show this error, and how it's shared among the steps is unknown.", "That check is of clean faces. Among spectators only two values were checked, water's binding among O on Ru and CO's barrier to burning among O on Rh (with 0.44 of a layer, against the measured 0.5), and the mean absolute error was 0.18 eV (20% of the mean size) in rev-vdW-DF2, 0.33 (37%) in r²SCAN+rVV10, 0.18 (21%) in optB88-vdW and 0.27 (30%) in RPBE. These are too few for a pass.", "A lower arrangement may exist. A fragment that is no step's reactant has seldom had such a start.", "Of 161 random states and tops on covered faces, a search twice as long from another seed found one lower by over 0.1 eV for 29 (18%), by 1.12 eV at most, and only a higher one for 25. It found one for 1 of the 2 that had none.", "In 14 random cases with no spin in the narrower cells, VASP's r²SCAN+rVV10 gave the saddles' heights over their two ends within 0.008 eV of this program's on average (1.0% of their mean size), and 0.04 eV at worst."], "outcome": "The top is a saddle that was converged on DFT's forces, with a negative curvature along its mode. DFT relaxations from its two sides gave the structures before and after it. Those could stop at 0.05 eV/Å, so either may be a shelf and no true minimum. It's the highest point of a path of several stages, not all of which DFT followed. The reactants are still whole on both sides of this saddle, so it only changes how they're bound. A further search went on from there towards the products, and its top lies 0.34 eV lower in rev-vdW-DF2.", "top_above_the_reactants_eV": {"covered": {"rev-vdW-DF2": 1.23, "r²SCAN+rVV10": 1.17, "optB88-vdW": 1.29, "RPBE": 1.22, "range": "0.12 eV, 10% of their mean size (0.12 eV without RPBE)"}, "clean": {"rev-vdW-DF2": 0.08, "r²SCAN+rVV10": 0.11, "optB88-vdW": 0.08, "RPBE": 0.08}}, "top_above_the_free_molecule_eV": {"covered": {"rev-vdW-DF2": -0.11, "r²SCAN+rVV10": -0.26, "optB88-vdW": -0.29, "RPBE": 0.49, "range": "0.78 eV, 271% of their mean size (0.18 eV without RPBE)", "signs": "differ, but only by RPBE's"}, "clean": {"rev-vdW-DF2": -1.22, "r²SCAN+rVV10": -1.37, "optB88-vdW": -1.21, "RPBE": -0.42}}, "rise_of_the_top_from_the_clean_face_eV": {"rev-vdW-DF2": 1.11, "r²SCAN+rVV10": 1.11, "optB88-vdW": 0.92, "RPBE": 0.91, "range": "0.20 eV, 20% of their mean size (0.19 eV without RPBE)", "signs": "agree"}, "rates": {"about": "By transition-state theory, at kT/h over the highest in free energy of the top and the two sides, with no tunnelling, diffusion or count of equivalent paths. Where two fragments meet, a constant is per site, and is to be multiplied by both coverages. The adsorbate's atoms vibrate harmonically on a rigid slab, with imaginary modes and those under 50 cm⁻¹ raised to that, which understates the entropy of what is loosely bound. They leave out the layer's own vibrations and the entropy of its arrangements. The products apart have no energy here, so no rise to them is counted.", "°C": [200, 300, 400], "forward": {"rev-vdW-DF2_zero_point_change_to_the_top_eV": -0.02, "rev-vdW-DF2_prefactor_over_the_top_at_300_°C_per_s": "6.1e+12", "log10_rate_constant_per_s": {"rev-vdW-DF2": [-0.1, 2.1, 3.7], "r²SCAN+rVV10": [0.5, 2.7, 4.2], "optB88-vdW": [-0.8, 1.6, 3.3], "RPBE": [0.1, 2.3, 3.9], "range": [1.3, 1.1, 0.9], "range_without_RPBE": [1.3, 1.1, 0.9]}}, "from_the_gas": {"about": "Of an ideal gas that is trapped at every collision, and then either leaves or takes this step, on 15 sites a nm². It assumes a free way to where the path begins, which may be a ready hole in the layer, so the real chance may be orders of magnitude lower.", "collisions_per_site_and_s_at_10_Pa": [8400.0, 7600.0, 7000.0], "log10_chance_per_collision_if_the_way_in_is_free": {"rev-vdW-DF2": [-4.1, -4.2, -4.1], "r²SCAN+rVV10": [-2.6, -2.8, -3.0], "optB88-vdW": [-2.2, -2.6, -2.8], "RPBE": [-10.6, -9.5, -8.6], "range": [8.4, 6.9, 5.8], "range_without_RPBE": [1.9, 1.6, 1.3]}}}, "in_rev-vdW-DF2": {"apart": {"Al(CH3)2Cl*": "Al to 1 Al; Cl to 1 Al; Al to a spectator's F", "CH3*": "C to 1 Al"}, "along_the_path": {"before": {"eV_against_the_top_on_the_structures_mesh": -0.66, "parting_Al1–C2_Å": 1.96, "bonded": "no bond to the slab; Al to a spectator's F"}, "top": {"eV_against_the_top_on_the_structures_mesh": 0.0, "parting_Al1–C2_Å": 1.98, "bonded": "no bond to the slab; Al to a spectator's F"}, "after": {"eV_against_the_top_on_the_structures_mesh": -0.52, "parting_Al1–C2_Å": 2.18, "bonded": "Al to 1 Al; C to 1 Al; Al to a spectator's F"}}, "at_the_top": {"bonds_to_the_slab_Å": "none, and the nearest contact is 2.99 Å", "own_bonds_Å": {"Al1–C2": 1.98, "Al1–C6": 1.95, "Al1–Cl10": 2.15}, "bader_charge_e": "not given, as its basins were doubtful", "work_function_eV": {"the_layer_alone": 4.82, "with_it": 5.47}, "wavenumbers_cm-1": "3i 31 40 53 74 87 110 131 164 174 235 421 543 572 603 661 687 711 1191 1193 1398 1405 1408 1416 2916 2931 2978 2985 2999 3008", "to_the_nearest_spectators_Å": ["Al1–F(l) 1.94", "H3–F(l) 2.46", "H5–F(l) 2.59"], "structure_Å": "Al1 0.00 0.00 3.22; C2 -1.87 -0.55 2.86; H3 -2.41 0.17 2.22; H4 -2.43 -0.56 3.81; H5 -1.99 -1.56 2.44; C6 1.31 -1.14 4.10; H7 1.16 -1.18 5.19; H8 2.34 -0.78 3.94; H9 1.27 -2.18 3.74; Cl10 0.20 2.13 3.51; F(l) 0.54 -0.11 1.36; F(l) -4.33 0.10 0.68; F(l) -2.04 -3.75 1.07"}}, "notes": ["Al(CH3)2Cl* is bound differently on the clean face (Al to 4 Al and 1 Ti; C to 1 Al; Cl to 1 Al), so the two faces' values are of unlike states.", "The two faces' tops are bound in unlike ways, so their difference includes a change of path."], "doubts": ["The barrier to getting through the layer from the gas has no estimate here, and may be what limits this step.", "Some of these results are doubtful; see the notes after them."], "notes_on_the_results": {"doubts": ["Al(CH3)2Cl*, with the layer, moves an atom of the slab by about 1.5 Å, so it doesn't simply lie on the face as that was cut.", "CH3*, with the layer, moves an atom of the slab by about 1.47 Å, so it doesn't simply lie on the face as that was cut.", "The top, with the layer, moves an atom of the slab by about 1.31 Å, so it doesn't simply lie on the face as that was cut."]}, "run_times": ["a search for a fragment's layers with the learned potential PET-MAD (116 atoms): 7,707 s on 16 vCPUs (AMD EPYC).", "anneals by molecular dynamics, and relaxations with a learned potential, and not DFT (108 atoms): 77 s on one shared H100.", "relaxations with a learned potential, and not DFT (108 atoms): 2 s on one shared H100.", "rev-vdW-DF2 relaxation of a slab in our DFT code, 5 runs (108 atoms): 86 to 239 s each on 16 vCPUs (AMD EPYC, Intel Xeon).", "rev-vdW-DF2 single point on a slab in our DFT code, with a search for lower electronic states, 4 runs (108 to 118 atoms): 22 to 1,550 s each on 16 vCPUs (AMD EPYC, Intel Xeon).", "a search for a fragment's poses with the learned potential PET-MAD (94 atoms): 450 s on 16 vCPUs (AMD EPYC).", "a search for a step's saddles with the learned potential PET-MAD, 3 runs (94 to 118 atoms): 1,045 to 3,473 s each on 16 vCPUs (AMD EPYC, Intel Xeon).", "a search for a fragment's poses among spectators with the learned potential PET-MAD (118 atoms): 2,080 s on 16 vCPUs (AMD EPYC).", "rev-vdW-DF2 search for a saddle and its ends in our DFT code, with the learned potential PET-MAD choosing the steps, 2 runs (118 atoms): 1,335 to 3,212 s each on 16 vCPUs (Intel Xeon).", "r²SCAN+rVV10 single point on a slab in our DFT code, with a search for lower electronic states, 2 runs (108 to 118 atoms): 230 to 893 s each on 16 vCPUs (AMD EPYC, Intel Xeon).", "optB88-vdW single point on a slab in our DFT code, with a search for lower electronic states, 2 runs (108 to 118 atoms): 52 to 107 s each on 16 vCPUs (AMD EPYC, Intel Xeon).", "RPBE single point on a slab in our DFT code, with a search for lower electronic states, 2 runs (108 to 118 atoms): 73 to 113 s each on 16 vCPUs (Intel Xeon).", "rev-vdW-DF2 force constants of an adsorbate by finite differences in our DFT code, 2 runs (118 atoms): 1,673 to 1,683 s each on 16 vCPUs (Intel Xeon)."]}